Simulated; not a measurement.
{"formula": "Fe2Pt9Cu", "space_group": "P4/mmm", "property": "magnetocrystalline anisotropy and orbital moments", "method": {"name": "r²SCAN with spin–orbit coupling, in the projected form, by second variation, summed by tetrahedra", "program": "dft", "known_error": "On 20 ferromagnetic metals in our tests, given their measured structures and orders, it had the measured easy direction for 16 and the anisotropy constant within a factor of two for 10, but another order can reverse its sign. r²SCAN has no unique form for spins that can tilt. On 60 random magnets with small cells, in the DFT code but with smearing, older PAW data and coarser k-meshes, the spin–orbit part in its multicollinear form, which we trust less, differed from the projected form's by a median of 21%, and had the other sign for 6. In the projected form, second variation came within 10% of self-consistent runs for 56 of the 58 of those that had both."}, "notes": ["With so heavy an element, second variation can be a third off a self-consistent result.", "The anisotropy is for 0 K, and includes the dipolar energy. We haven't tested the orbital moments against measurements.", "An element's sites are numbered as they come in the structure.", "The remaining notes are on the crystal's structure and ground state.", "r²SCAN can give a metal moments that are too large, or that the real one lacks, and can choose the wrong order."], "values": {"anisotropy_constant_MJ_per_m3": -1.19, "anisotropy_energy_meV_per_magnetic_atom": -0.65, "easy_plane_at_right_angles_to": "c", "direction_is_clear_of_the_k_point_error": true, "field_that_turns_it_out_of_the_plane_T": 4.7, "spin_magnetisation_T": 0.64, "orbital_moments_μB": {"spins along c": {"Fe": 0.068, "Pt1": 0.049, "Pt2": 0.067, "Pt3": 0.075, "Pt4": 0.047, "Cu": 0.012}, "spins along a": {"Fe": 0.064, "Pt1": 0.039, "Pt2": 0.075, "Pt3": 0.06, "Pt4": 0.055, "Cu": 0.011}}}, "structure": {"cell": {"a": 3.886, "c": 11.593}, "sites": [["Fe", "2g", 0, 0, 0.3286], ["Pt", "1c", 0.5, 0.5, 0], ["Pt", "2e", 0, 0.5, 0.5], ["Pt", "2h", 0.5, 0.5, 0.3339], ["Pt", "4i", 0, 0.5, 0.1673], ["Cu", "1a", 0, 0, 0]], "relaxed_in": "r²SCAN", "starting_structure": "a calculated one from the Alexandria database"}, "ground_state": {"method": "r²SCAN", "program": "dft", "energy_above_hull_meV_per_atom": 0, "magnetic_order": "ferromagnetic"}, "notes_on_the_results": {"notes": ["Spin–orbit coupling is added to the collinear state by second variation. In r²SCAN the spin moments within atomic spheres are Fe 3.56, Pt1 0.16, Pt2 0.39, Pt3 0.35, Pt4 0.28 μB. The magnetic atoms are taken to be those of Fe.", "The spins lie in the plane at right angles to c. Along c they cost 0.65 meV per magnetic atom more, so K = −1.19 MJ/m³, to within about 0.10 from the k-points and how they are summed.", "In meV per magnetic atom, the energy along a less that along c is made of −0.51 from spin–orbit coupling in second variation with smearing, −0.11 from removing the smearing and −0.03 from the dipolar fields between the atoms (without a sample's shape). Half the change in each element's spin–orbit energy is Fe +0.01, Pt −0.25, Cu +0.06. That splits what two elements cause together equally between them, and would add up to the first part if second order were exact. Here the shares add up to −0.17, which is far from it, so they are at best a rough guide to which element causes the anisotropy.", "Orbital moments are means over a site's atoms, projected on orthogonalised (Löwdin) atomic orbitals, in second variation, and positive where parallel to the atom's spin.", "As a magnet it has no easy axis, and so no magnetic hardness.", "The dipolar part is summed over the spin density of the run without spin–orbit coupling. It leaves out each atom's field on itself, taking an atom to be all the points that lie nearest to it.", "In its projected form, r²SCAN sees the spin density only along the direction that is being tested, so a tilt of the spins away from that direction has no exchange field.", "By the DFT code's own check, second variation's spin–orbit part may be off even in sign, through terms of higher order in the coupling or too coarse a k-mesh.", "The finest k-mesh has 7,776 points. The directions' energies are summed on it by tetrahedra, which have no smearing but converge more slowly with the k-mesh. The density, the spin and orbital moments and the elements' shares have a Gaussian smearing of 0.1 eV. The PAW data and the cutoff, of 627 eV, are the defaults of the DFT code."]}, "run_times": {"this_property": ["r²SCAN single point (12 atoms, 288 k-points, spin-polarised): 32 s on 8 vCPUs (Intel Xeon).", "NumPy and SciPy, dipolar sum over the spin density: 6 s on 8 vCPUs (Intel Xeon).", "r²SCAN single point with force-theorem magnetic anisotropy, continued from the converged state, 2 runs (12 atoms, 288 k-points, spin-polarised): 3.9 min (2,304-point k-mesh for the non-self-consistent bands) and 9.8 min (7,776-point k-mesh for the non-self-consistent bands) on 8 vCPUs (Intel Xeon).", "Together these used 1.9 vCPU-hours."]}}